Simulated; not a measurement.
{"formula": "SrSnO3", "space_group": "R-3c", "property": "band gap under pressure", "method": {"name": "r²SCAN, from cells of slightly less and more volume with the shape and atoms relaxed, at 0 K", "program": "dft", "known_error": "In our tests of r²SCAN on nine mostly stiff crystals without moments, the gap's dE/d ln V was on average 1.0 eV from the measured one and its dE/dP 7 meV per GPa, though a soft crystal's error per GPa can be many times that."}, "notes": ["The slopes leave out spin–orbit coupling, which can change them.", "The remaining notes are on the crystal's structure and ground state.", "The gap in r²SCAN is typically 20 to 30% too narrow, by our tests."], "caution": "Some of these results are doubtful; see the notes after them.", "structure": {"cell": {"a": 5.75, "c": 13.9}, "sites": [["Sr", "6a", 0, 0, 0.25], ["Sn", "6b", 0, 0, 0], ["O", "18e", 0.4389, 0, 0.25]], "relaxed_in": "r²SCAN", "starting_structure": "a calculated one from the Open Quantum Materials Database"}, "values": {"gap_slope_with_pressure_meV_per_GPa": 69.3, "gap_slope_with_log_volume_eV": -11.3, "least_direct_gap_slope_with_log_volume_eV": -11.8, "hydrostatic_bulk_modulus_GPa": 163}, "ground_state": {"method": "r²SCAN", "program": "dft", "energy_above_hull_meV_per_atom": 0, "band_gap_eV": 2.56, "band_gap_with_spin_orbit_eV": 2.57, "magnetic_order": "none"}, "notes_on_the_results": {"notes": ["With 2% less and more volume (steps of 0.02 in ln V), and the shape and atoms relaxed, the pressure changes by +3.40 and −3.10 GPa, which is a bulk modulus of 163 GPa. Each 1% of volume changes a by 0.30% and c by 0.40%.", "The r²SCAN gap changes by +229 meV when squeezed and by −222 meV when stretched, so dE/d ln V is −11.27 eV and dE/dP is 69.3 meV per GPa.", "The least direct gap changes by +240 meV when squeezed and by −233 meV when stretched, so its dE/d ln V is −11.82 eV and its dE/dP is 72.8 meV per GPa.", "Its elastic constants didn't settle whether the structure is mechanically stable, and these results are for it with its symmetry kept."]}, "run_times": {"this_property": ["r²SCAN relaxation in a fixed cell, 5 runs (10 atoms, 7×7×7 k-mesh): from 7 s (1 step) to 11 s (3 steps) on 16 vCPUs (AMD EPYC), summing to 40 s.", "r²SCAN single point with band energies, 3 runs (10 atoms, 4×4×4 k-mesh, bands at 36 k-points): 8 s each on 4 vCPUs (AMD EPYC), summing to 24 s.", "Together these used 12 vCPU-minutes."]}}